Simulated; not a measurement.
{"formula": "Rb2TiI6", "space_group": "Fm-3m", "property": "electric field gradients and quadrupole couplings", "method": {"name": "r²SCAN+rVV10", "program": "dft", "known_error": "In our tests on 74 crystals, 83 quadrupole couplings of various elements lay typically 10% from the measured ones, and within 25% four times in five, though small ones can be far off."}, "notes": ["The gradients are for atoms at rest. Vzz is the tensor's principal value of largest size. A coupling is the size of eQVzz/h, for the isotope's tabulated quadrupole moment Q (Stone, IAEA, INDC(NDS)-0833, 2021).", "Spin–orbit coupling is left out, which can move the gradients at and beside I. In our tests it moved some heavy elements' by next to nothing, and Bi's in Bi₂Se₃ by over half.", "The remaining notes are on the crystal's structure and ground state.", "With spin–orbit coupling a gap in r²SCAN+rVV10 is usually too narrow, so it needn't be nearer the real one than the gap without."], "caution": "The crystal's structure or ground state is in some doubt; see the notes after the results.", "structure": {"cell": {"a": 11.277}, "sites": [["Rb", "8c", 0.25, 0.25, 0.25], ["Ti", "4a", 0, 0, 0], ["I", "24e", 0.244, 0, 0]], "relaxed_in": "r²SCAN+rVV10", "starting_structure": "a calculated one, made by putting other elements into a structure from the Materials Project or the Crystallography Open Database and relaxing it with the learned potential PET-OMat"}, "values": {"sites": {"Rb": {"Vzz_1e21_V_per_m2": 0.0}, "Ti": {"Vzz_1e21_V_per_m2": 0.0}, "I": {"Vzz_1e21_V_per_m2": 28.5, "asymmetry": 0.0, "Vzz_axis": "along ⟨100⟩ (towards a neighbouring Ti)", "isotope": "127I", "quadrupole_coupling_size_MHz": 474, "highest_NQR_line_MHz": 142}}}, "ground_state": {"method": "r²SCAN+rVV10", "program": "dft", "energy_above_hull_meV_per_atom": 0, "magnetic_order": "none"}, "notes_on_the_results": {"notes": ["Among the atoms of I, Vzz lies along 3 different directions.", "By Löwdin's projections, I's p orbital along the axis of Vzz holds 1.66 electrons, and the two across it 1.87 each on average. These counts move charge from anions to cations, so they compare only between sites with like neighbours, and to about 0.03 electron. In our tests such counts followed large changes of a gradient, but not always those of about 10%.", "The remaining notes are on the crystal's structure and ground state.", "At its size, the gap in r²SCAN+rVV10 is typically 20 to 40% too narrow, by our tests, and can be under half the real one."]}, "run_times": {"this_property": ["r²SCAN+rVV10 single point with electric field gradients (9 atoms, 5×5×5 k-mesh): 16 s on 4 vCPUs (AMD EPYC).", "r²SCAN+rVV10 single point (9 atoms, 5×5×5 k-mesh): 11 s on 4 vCPUs (AMD EPYC).", "Together these used 1.8 vCPU-minutes."]}}